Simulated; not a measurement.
{"formula": "Na6IF12", "space_group": "R-3", "property": "Bader charges", "method": {"name": "r²SCAN, with Bader's analysis of the density", "program": "our DFT code", "known_error": "In our tests on over 100 crystals, our DFT code's and VASP's mean charges of an element differed by 0.01 e in the median, and by about 0.3 e at most, in perchlorates, where our DFT code's match a calculation with all the electrons."}, "notes": ["Sites are numbered by element in the order of the structure's list, and are given only where an element's atoms differ by 0.05 e or more.", "A Bader charge is not an oxidation state: in a salt it's usually smaller, and in an alloy it also counts how the atoms share the space.", "Our own script averages the atoms' charges, and gives any maximum of the density on a bond between two like atoms of a non-metal or metalloid to those atoms.", "Electrons between the atoms, as in an electride, count as an atom's unless the density has a maximum there.", "The values leave out spin–orbit coupling.", "The remaining notes are on the crystal's structure and ground state.", "Without a U, r²SCAN can turn an insulating oxide or halide with moments into a metal.", "r²SCAN can give a metal moments that are too large, or that the real one lacks, and can choose the wrong order."], "caution": "The crystal's structure or ground state is in some doubt; see the notes after the results.", "values": {"mean_charges_e": {"Na": 0.9, "I": 3.42, "F": -0.73}, "charges_of_unlike_sites_e": {"F1": -0.85, "F2": -0.62}, "mean_basin_volumes_Å3": {"Na": 8.6, "I": 10.5, "F": 18.0}}, "structure": {"cell": {"a": 9.977, "c": 9.764}, "sites": [["Na", "18f", 0.0013, 0.2233, 0.6155], ["I", "3a", 0, 0, 0], ["F", "18f", -0.001, 0.2202, 0.3872], ["F", "18f", 0.0033, 0.1589, 0.8851]], "relaxed_in": "r²SCAN", "starting_structure": "a calculated one from the Alexandria database"}, "ground_state": {"method": "r²SCAN", "program": "our DFT code", "energy_above_hull_meV_per_atom": 108, "magnetic_order": "ferromagnetic", "kind_of_order_is_decided_in_this_method": false}, "notes_on_the_results": {"notes": ["The remaining notes are on the crystal's structure and ground state.", "The magnetic order is undecided, since a rougher run with opposed spins, which are slight within the atomic spheres, ended near or below parallel spins and wasn't followed up.", "The ground state's Fermi level lies about 0.1 eV below a gap of about 4.3 eV, with 1 hole between them for every 19 atoms."]}, "run_times": {"this_property": ["Our DFT code, r²SCAN single point with Bader charges (19 atoms, 320 k-points, spin-polarised): 35 s on 16 vCPUs (Intel Xeon)."]}}